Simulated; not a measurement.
{"formula": "Sr2GaTeSe5", "space_group": "Cmc2_1", "property": "plasma frequency and Fermi velocity", "method": {"name": "r²SCAN+rVV10", "program": "The DFT code and BoltzTraP2 26.3.1", "known_error": "In our tests on 28 metals, its plasma frequencies missed the measured ones by 13% in the median and were mostly too high, most of all in the magnets Fe and FeSn, at 1.7 and 2.6 times the measured."}, "notes": ["BoltzTraP2 interpolated the bands from 220 irreducible k-points. The sums over the Fermi surface are at 300 K, without spin–orbit coupling. The plasma frequency is Drude's, unscreened. All electrons are taken to have one mean free path λ, which isn't calculated. Correlations that make electrons heavier are left out."], "caution": "Some of these results are doubtful; see the notes after them.", "structure": {"cell": {"a": 4.361, "b": 17.752, "c": 12.653}, "sites": [["Sr", "4a", 0, 0.107, 0], ["Sr", "4a", 0, 0.1302, 0.3586], ["Ga", "4a", 0, 0.4395, 0.2701], ["Te", "4a", 0, 0.2104, 0.6477], ["Se", "4a", 0, 0.0359, 0.6697], ["Se", "4a", 0, 0.2867, 0.0301], ["Se", "4a", 0, 0.3147, 0.3435], ["Se", "4a", 0, 0.3557, 0.6785], ["Se", "4a", 0, 0.4856, 0.926]], "relaxed_in": "r²SCAN+rVV10", "starting_structure": "a calculated one from the Alexandria database"}, "values": {"plasma_frequency_eV": 2.03, "rms_fermi_velocity_1e5_m_per_s": 7.59, "resistivity_times_mean_free_path_1e-16_ohm_m2": 97.1, "lowest_plasma_frequency_eV": 0.23, "highest_plasma_frequency_eV": 3.48, "resistivity_times_mean_free_path_along_best_axis_1e-16_ohm_m2": 34.2, "resistivity_times_mean_free_path_along_worst_axis_1e-16_ohm_m2": null}, "ground_state": {"method": "r²SCAN+rVV10", "program": "dft", "energy_above_hull_meV_per_atom": 92, "magnetic_order": "none"}, "notes_on_the_results": {"notes": ["The plasma frequency is 3.48 eV along a, 0.46 along c and 0.23 along b, with a root mean square of 2.03. On their own k-mesh, these sums have 0.074 states per eV and atom at the Fermi level.", "The resistivity times λ is 34.2 × 10⁻¹⁶ Ω m² along a, 850 along c and 2100 along b, with a harmonic mean of 97.1. A product of over 999 isn't given as a value, since it is only rough, and the k-mesh's noise can make it far too low.", "Its free electrons move almost only along one direction. Such a metal often opens a gap by a Peierls distortion, which needs a larger cell or less symmetry than the relaxation allows."]}, "run_times": {"this_property": ["r²SCAN+rVV10 single point with band energies, 5 runs (18 atoms, 120 k-points): from 23 s (bands at 48 k-points) to 3.4 min (bands at 320 k-points) on 16 vCPUs, summing to 8.8 min.", "BoltzTraP2, band interpolation and Boltzmann transport, 3 runs (18 atoms, 4 bands): from 2 s (48 irreducible k-points) to 2 s (220 irreducible k-points) on 4 vCPUs (Intel Xeon), summing to 6 s.", "Together these used 2.4 vCPU-hours."]}}